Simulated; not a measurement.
{"formula": "GaCl3", "space_group": "C2/m", "property": "the formation energy and the cohesive energy", "method": {"name": "the RPA on formation and cohesion, starting from the crystal as relaxed in r²SCAN+rVV10", "program": "VASP 6.6.1", "as_run": ["VASP calculated the energy by the RPA, with exact exchange, on r²SCAN's orbitals, for the structure that r²SCAN+rVV10 relaxed, and moved no atom."], "by_quantity": ["formation energy, cohesive energy: RPA"], "in_general": "Exact exchange plus correlation in the random-phase approximation (RPA), on r²SCAN's orbitals, for the relaxed crystal, its elements and most free atoms, without vibrations. It takes metals and magnets. In our tests it missed 41 measured formation enthalpies by 0.05 eV per atom on average, and r²SCAN by 0.07. Twelve light insulators' cohesive energies were 0.1 to 0.4 eV per atom below the measurements in Goldzak et al. (2022). VASP gives the exchange and correlation energies. In a second check, our DFT code repeats them for the crystal and most elements, but no free atom. Our own scripts combine and extrapolate runs with several cutoffs, k-meshes, boxes and frozen cores.", "caveats": ["The error is judged from the changes with the k-mesh and from tests against a second program. The cohesive energy's error also has an allowance for the free atoms, which is largest, and partly a guess, for an open d shell. Both errors leave out the RPA's own error.", "The RPA's orbitals, r²SCAN's and not PBEsol's, were chosen here partly because they matched measured energies and volumes slightly better, in tests that may have included this crystal."]}, "notes": ["VASP calculated the energy by the RPA, with exact exchange, on r²SCAN's orbitals, for the structure that r²SCAN+rVV10 relaxed, and moved no atom.", "The error is judged from the changes with the k-mesh and from tests against a second program. The cohesive energy's error also has an allowance for the free atoms, which is largest, and partly a guess, for an open d shell. Both errors leave out the RPA's own error. Between two forms of one formula the elements cancel, which usually leaves an error of 0.01 to 0.025 eV per atom. The calculations went as far as 20 k-points for GaCl₃."], "values": {"formation_energy_by_the_RPA_in_eV_per_atom": -1.3, "cohesive_energy_by_the_RPA_in_eV_per_atom": 2.85}, "structure": {"cell": {"a": 11.947, "b": 6.742, "c": 6.959, "beta": 125.78}, "sites": [["Ga", "4i", 0.1599, 0, 0.2322], ["Cl", "4g", 0, 0.2414, 0], ["Cl", "4i", 0.1937, 0, 0.5682], ["Cl", "4i", 0.3231, 0, 0.1965]], "relaxed_in": "r²SCAN+rVV10", "starting_structure": "a measured one from the Crystallography Open Database"}, "notes_on_the_results": {"notes": ["Formation energy by the RPA: −1.30 ± 0.03 eV per atom, from α-Ga (space group Cmce) and Cl₂ molecules, whose energies were found beforehand. Solid Ga is as r²SCAN+rVV10 relaxed it.", "r²SCAN+rVV10 itself gives a formation energy of −1.361 eV per atom.", "Cohesive energy by the RPA: 2.85 ± 0.05 eV per atom, from free atoms, without zero-point motion. For comparison, it gives 2.72 for α-Ga and 1.16 for Cl₂ molecules, in eV per atom.", "r²SCAN+rVV10 itself gives a cohesive energy of 3.10 eV per atom. On the same structure as the RPA, exact exchange alone gives 2.0 eV per atom."], "on_the_method": {"uncertainty_of_the_calculation": {"formation energy": "0.03 eV per atom", "cohesive energy": "0.05 eV per atom"}}}, "run_times": {"this_calculation": ["Choice of k-meshes: 2 s on 4 vCPUs (AMD EPYC).", "VASP, r²SCAN ground state, 4 runs (8 atoms): from 25 s (4 k-points) to 1.7 min (6×6×6 k-mesh) on 16 vCPUs, summing to 3.2 min.", "VASP, RPA@r²SCAN total energy with its ground state (8 atoms, 4 k-points, 540 eV cutoff, all bands, 360 eV response cutoff): 30 min on 32 vCPUs (AMD EPYC).", "VASP, EXX@r²SCAN energy with its ground state, 2 runs (8 atoms, 4 k-points): 29 to 31 s each on 16 vCPUs (AMD EPYC).", "VASP, RPA@r²SCAN total energy at reduced cutoffs with its ground state (8 atoms, 4 k-points, 400 eV cutoff, bands to 220 eV, 150 eV response cutoff): 6.4 min on 16 vCPUs (Intel Xeon).", "VASP, RPA@r²SCAN total energy at reduced cutoffs with its ground state, 2 runs (8 atoms, 400 eV cutoff, bands to 220 eV, 150 eV response cutoff): 8.4 min (12 k-points) and 9.8 min (20 k-points) on 32 vCPUs (AMD EPYC).", "Together these used 28 vCPU-hours."]}}